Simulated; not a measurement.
{"step": "CCHO* + O* → CCO* + OH*", "face": "Ir(211)", "about": "Part of a network of reactions for the thermal atomic layer deposition of Ir on itself. The slab was cut from the crystal at rev-vdW-DF2's lattice (a = 3.859 Å), and is 8.5 Å thick, with its lowest 50% of atoms held. It has (111) terraces three atoms wide, between (100) steps. In rev-vdW-DF2's tests of this slab with Cl, CO and an adatom, a finer k-mesh than the energies' moved an energy of adsorption by up to 0.008 eV (0.4%), a wider cell (where the site was the same) by 0.009 eV (0.5%), and more held layers by 0.02 eV (1.2%), where the percentages are of those energies' mean size.", "method": "Plane-wave PAW DFT in our DFT code. rev-vdW-DF2 made the structures and vibrations, from starts that learned potentials proposed, and r²SCAN+rVV10, optB88-vdW and RPBE are single points on those structures. optB88-vdW is close kin to rev-vdW-DF2, so their agreement shows little, and RPBE has no dispersion, so it binds large fragments too weakly. A star marks what is adsorbed. Each fragment is alone in its cell on a clean face, where a film that grows is crowded and rough. Energies are electronic, with no zero-point energy unless they say so. The slab is Ir72, with its lowest 36 atoms held, in a cell of 1.09 nm² by 25 Å, with a dipole correction. Its k-mesh is 2×2 shifted for structures and 3×3 shifted for energies, which are extrapolated from a Gaussian smearing of 0.2 eV. Each energy had a search for lower electronic states. rev-vdW-DF2's also tested for a magnet, and the other methods have spin only where it found one. Wavenumbers are with the slab held still, so by the reduced mass the stretch of a bond to one of its atoms is too low, by up to about half where that atom is much the lighter. Reactants and products are each at their lowest found, and apart, from runs that aren't among those timed here. Atoms count as bonded within 1.22 times the sum of their covalent radii plus 0.1 Å, and hollows of different stacking aren't told apart.", "search": "The learned potential PET-MAD began 18 scans and 40 guesses with the bonds half made, and refined the lowest, which it also tried at 24 other places. Another learned potential climbed from 32 copies of the lowest tops. DFT tried 1 of the lowest paths, and a lower one may exist. Moves between sites and conformers are taken to be faster than the step. One calculator jumped between all these structures, which is the likely cause of any warning on its trajectory's energy.", "known_errors": ["Against 15 barriers of small molecules on Ru, Rh, Ir and NiAl, derived from measurements (three are those of functionals that match molecular beams, one of them RPBE), the mean absolute error was 0.41 eV (46% of the mean size) in rev-vdW-DF2, 0.50 (55%) in r²SCAN+rVV10, 0.35 (39%) in optB88-vdW and 0.16 (18%) in RPBE. On average rev-vdW-DF2 put the 7 from the gas 0.56 eV (77%) too low, the 5 splittings on the surface 0.29 eV (31%) too low and the 3 recombinations 0.28 eV (22%) too high. In rev-vdW-DF2, 29 differences between them of over 0.2 eV (0.87 on average) were 58% off, and 86% had the right sign. So rev-vdW-DF2 missed our pass mark (0.2 eV and 25%, with differences under 50% off and 85% right in sign). RPBE met it. Trends between faces are barely tested. No measured case had a halogen, a precursor or a large ligand, or was on Mo or a silicide.", "A random 162 steps were searched again on PET-MAD alone, about three times as hard and from another seed. In rev-vdW-DF2 its top was over 0.1 eV lower (about 14% of a typical barrier) in 24, and that much higher in 11. Only 10 of the lower ones were converged saddles that lead to the products, and those were at most 0.5 eV lower.", "As a test of the program alone, VASP made r²SCAN+rVV10 single points on the same structures for 1099 steps of smaller fragments without spin. Its barriers differed from our DFT code's by a mean 0.004 eV (0.6% of their mean size), and by at most 0.03."], "outcome": "The top is a saddle that was converged on DFT's forces, with a negative curvature along its mode. DFT relaxations from its two sides gave the structures before and after it. Those could stop at 0.05 eV/Å, so either may be a shelf and no true minimum.", "top_above_the_reactants_eV": {"rev-vdW-DF2": 1.62, "r²SCAN+rVV10": 1.83, "optB88-vdW": 1.58, "RPBE": 1.44, "range": "0.39 eV, 24% of their mean size (0.25 eV without RPBE)"}, "reaction_energy_eV": {"rev-vdW-DF2": 0.08, "r²SCAN+rVV10": 0.07, "optB88-vdW": 0.11, "RPBE": -0.08, "range": "0.19 eV, of values near zero (0.04 eV without RPBE)", "signs": "differ, but only by RPBE's"}, "rates": {"about": "By transition-state theory, at kT/h over the highest in free energy of the top and the two sides, with no tunnelling, diffusion or count of equivalent paths. Where two fragments meet, a constant is per site, and is to be multiplied by both coverages. The adsorbate's atoms vibrate harmonically on a rigid slab, with imaginary modes and those under 50 cm⁻¹ raised to that, which understates the entropy of what is loosely bound.", "°C": [200, 300, 400], "forward": {"rev-vdW-DF2_zero_point_change_to_the_top_eV": -0.16, "rev-vdW-DF2_prefactor_over_the_top_at_300_°C_per_s": "2.2e+13", "log10_rate_constant_per_s": {"rev-vdW-DF2": [-2.3, 0.5, 2.5], "r²SCAN+rVV10": [-4.5, -1.3, 0.9], "optB88-vdW": [-1.8, 0.9, 2.8], "RPBE": [-0.4, 2.1, 3.8], "range": [4.1, 3.4, 2.9], "range_without_RPBE": [2.7, 2.2, 1.9]}}, "backward": {"rev-vdW-DF2_zero_point_change_to_the_top_eV": -0.14, "rev-vdW-DF2_prefactor_over_the_top_at_300_°C_per_s": "4.6e+12", "log10_rate_constant_per_s": {"rev-vdW-DF2": [-2.2, 0.4, 2.2], "r²SCAN+rVV10": [-4.6, -1.5, 0.6], "optB88-vdW": [-1.5, 1.0, 2.8], "RPBE": [-2.1, 0.5, 2.3], "range": [3.1, 2.5, 2.2], "range_without_RPBE": [3.1, 2.5, 2.2]}}}, "in_rev-vdW-DF2": {"apart": {"CCHO*": "C to 4 Ir; O to 1 Ir", "O*": "O to 2 Ir", "CCO*": "C to 3 Ir; C to 1 Ir", "OH*": "O to 2 Ir"}, "along_the_path": {"before": {"eV_against_the_top_on_the_structures_mesh": -0.77, "parting_C2–H3_Å": 1.11, "forming_H3–O5_Å": 2.34, "bonded": "C to 3 Ir; O to 2 Ir"}, "top": {"eV_against_the_top_on_the_structures_mesh": 0.0, "parting_C2–H3_Å": 1.41, "forming_H3–O5_Å": 1.22, "bonded": "C to 3 Ir; O to 2 Ir"}, "after": {"eV_against_the_top_on_the_structures_mesh": -0.98, "parting_C2–H3_Å": 2.58, "forming_H3–O5_Å": 0.98, "bonded": "C to 3 Ir; O to 2 Ir"}}, "at_the_top": {"bonds_to_the_slab_Å": {"C1–Ir(s)": [2.02, 2.03, 2.06], "O5–Ir(s)": [2.01, 2.03]}, "own_bonds_Å": {"C1–C2": 1.45, "C2–O4": 1.2, "H3–O5": 1.22}, "bader_charge_e": -0.94, "bader_charges_e": {"C1": -0.37, "C2": 0.88, "H3": 0.39, "O4": -1.0, "O5": -0.84}, "work_function_eV": {"clean": 5.53, "with_it": 5.84}, "d_band_centre_of_the_bonded_atoms_when_clean_eV": -2.12, "largest_move_of_a_slab_atom_Å": 0.11, "wavenumbers_cm-1": "1426i 57 141 248 295 340 373 448 505 552 663 946 1103 1209 1744", "structure_Å": "C1 0.00 0.00 0.33; C2 -0.50 -0.15 1.69; H3 -1.81 -0.65 1.56; O4 -0.07 0.01 2.79; O5 -2.78 -1.36 1.38; Ir(s) -0.69 -0.93 -1.34; Ir(s) -0.34 1.74 -0.64; Ir(s) 1.83 -0.06 -0.62; Ir(s) -2.10 -2.75 0.07; Ir(s) -4.23 -0.90 0.08"}}, "run_times": ["a search for a fragment's poses with the learned potential PET-MAD (76 atoms): 423 s on 16 vCPUs (AMD EPYC).", "a search for a step's saddles with the learned potential PET-MAD (77 atoms): 1,366 s on 16 vCPUs (AMD EPYC).", "rev-vdW-DF2 search for a saddle and its ends in our DFT code, with the learned potential PET-MAD choosing the steps (77 atoms): 441 s on 16 vCPUs (AMD EPYC).", "rev-vdW-DF2 relaxation of a slab in our DFT code (72 atoms): 37 s on 16 vCPUs (AMD EPYC).", "rev-vdW-DF2 single point on a slab in our DFT code, with a search for lower electronic states, 3 runs (72 to 77 atoms): 23 to 722 s each on 16 vCPUs (AMD EPYC, Intel Xeon).", "r²SCAN+rVV10 single point on a slab in our DFT code, with a search for lower electronic states, 2 runs (72 to 77 atoms): 120 to 372 s each on 16 vCPUs (AMD EPYC, Intel Xeon).", "optB88-vdW single point on a slab in our DFT code, with a search for lower electronic states, 2 runs (72 to 77 atoms): 48 to 94 s each on 16 vCPUs (AMD EPYC, Intel Xeon).", "RPBE single point on a slab in our DFT code, with a search for lower electronic states, 2 runs (72 to 77 atoms): 37 to 47 s each on 16 vCPUs (AMD EPYC).", "searches for saddles and their ends with a learned potential, and not DFT (77 atoms): 27 s on one shared H100.", "rev-vdW-DF2 force constants of an adsorbate by finite differences in our DFT code (77 atoms): 640 s on 16 vCPUs (AMD EPYC)."]}